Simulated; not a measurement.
{"step": "Si• + H₂ → Si–H + H", "site": "a dangling bond on Si, backed by three C", "place": "0.2 Å into the 4H-SiC from interface 1, 4H-SiC(1-100) under SiO₂", "stack": "SiO₂ on 4H-SiC(1-100)", "series": ["a molecule that passivates one dangling bond and frees an H atom (at H162, a dangling bond on Si, backed by three C) in a stack of SiO₂ on 4H-SiC(1-100), by the molecule", "the step X• + H₂ → X–H + H (X is the site's own atom), at the dangling bonds in a stack of SiO₂ on 4H-SiC(1-100)"], "model": "The clean cell has 265 atoms and is 12.3 × 10.1 Å in the plane. It repeats 13 Å of 4H-SiC and 12 Å of amorphous SiO₂, with no vacuum. In the plane the 4H-SiC has r²SCAN's lattice constant (a = 3.078 Å). The film is one small, fully bonded network of about 2.2 g/cm³, which stands in for the glass. Interface 1 has seven Si–O, four C–Si and three C–O bonds to the film. Interface 2 has seven Si–O, five C–Si and two C–O bonds to the film. The cell is one of 48 networks that were annealed by switching bonds under a model of springs, with four H atoms on chosen sorts of site. The learned potential PET-MAD relaxed the lowest, and r²SCAN chose among eight for a low energy, a clean gap, a small field in the channel and a usual density. The cell was aged until 47 anneals and pushes with PET-MAD proposed nothing that r²SCAN put 0.01 eV lower. r²SCAN then relaxed its atoms and its period. A real interface has many local structures, and this is only one.", "method": "Plane-wave PAW DFT in our DFT code, with waves that fade out about a cutoff of 510 eV and end at 561, the one k-point (¼, ¼, ¼) and 0.01 eV of Gaussian smearing. A model of springs sketched routes for this step, with its possible partners and the sides from which they meet. PET-MAD and another learned potential followed those, and proposed 4 routes. The meta-GGA r²SCAN took a single point at each one's top, and relaxed the ends of the lowest 2, with all atoms free in a fixed lattice. It ran a climbing-image nudged elastic band of five inner images on 1 of them. The screened hybrid HSE06 then relaxed that route's ends and band again. The values in the double range-separated hybrid HISS and the long-range corrected hybrid LC-ωPBE are single points on HSE06's structures. The values in r²SCAN+rVV10 and the GGA RPBE are single points on r²SCAN's structures. The periodic images of each stage's fitted dipole are removed by this study's own model of layered dielectrics. Every functional's start, top and end were solved with a search for lower electronic states. This is one step at one site of one model, and another mechanism can be lower. The energies have no vibrations, tunnelling or temperature.", "known_errors": "Against 10 measured activation energies of H₂'s reaction with dangling bonds and of the H's loss, with zero-point terms, HSE06 was 0.35 eV off on average (16% of their size). That missed our marks, but beat predicting no change between like cases. The others' mean misses were: HISS 0.36 eV (17%), r²SCAN 0.39 eV (18%). At the Si and Ge of a channel, its barriers counted from H₂ in the gas were on average 0.33 eV too low (21%), and its energies to free an H atom 0.48 eV too high (18%). Some of the measured barriers count from H₂ dissolved in the oxide, which could move that first error by 0.1 eV (6%) either way. Those are all in Si, SiGe, SiC or SiO₂, and no other material's, passivant's or step's energy was checked. In 162 cases drawn at random, a wider search from another seed found a top over 0.1 eV lower in r²SCAN for 11, by up to 1.05 eV (65% of its barrier). In 124 cases, VASP's r²SCAN barrier on the same structures differed by 0.01 eV on average (0.9%). A site alone was relaxed once from the clean stack's structure, with no search for lower forms. ", "notes": ["In HSE06 and r²SCAN the end reacted as it relaxed, so it was relaxed again with H266–H267 held apart, at about a learned potential's distance. It is no minimum, and energies that count from it depend on that distance.", "In HSE06 and r²SCAN the program warned that the band's barrier is doubtful.", "In HSE06 and r²SCAN no point of the path is higher than its end, which stands for the top."], "conventions": "The reaction energy is the end's less the start's. Each is this route's own local minimum, with the reactants or the products side by side, and their lowest form can lie well under it. Atoms keep their numbers in the clean stack, but for added ones and the site's own H, which follow those, and z runs across the layers. Each near atom is given in one periodic image, so a bond may cross the cell's edge. An IAO charge is an atom's charge in our DFT code's intrinsic atomic orbitals.", "bonds_in_HSE06": {"broken": ["H266–H267"], "formed": ["Si154–H266"]}, "barrier_eV": {"HSE06": 0.96, "HISS": 0.91, "LC-ωPBE": 0.89, "r²SCAN": 0.91, "r²SCAN+rVV10": 0.89, "RPBE": 1.17}, "reverse_barrier_eV": {"HSE06": 0.0, "HISS": 0.0, "LC-ωPBE": 0.0, "r²SCAN": 0.0, "r²SCAN+rVV10": 0.0, "RPBE": 0.0}, "reaction_energy_eV": {"HSE06": 0.96, "HISS": 0.91, "LC-ωPBE": 0.89, "r²SCAN": 0.91, "r²SCAN+rVV10": 0.89, "RPBE": 1.17}, "eV over the neutral dangling bond alone and H₂ in the gas": {"start": {"HSE06": 0.03, "HISS": 0.02, "LC-ωPBE": 0.05, "r²SCAN": -0.02, "r²SCAN+rVV10": -0.12, "RPBE": 0.14}, "top": {"HSE06": 0.99, "HISS": 0.93, "LC-ωPBE": 0.94, "r²SCAN": 0.89, "r²SCAN+rVV10": 0.77, "RPBE": 1.32}, "end": {"HSE06": 0.99, "HISS": 0.93, "LC-ωPBE": 0.94, "r²SCAN": 0.89, "r²SCAN+rVV10": 0.77, "RPBE": 1.32}}, "eV over the neutral passivated site alone and a free H atom": {"start": {"HSE06": -0.65, "HISS": -0.58, "LC-ωPBE": -0.52, "r²SCAN": -0.8, "r²SCAN+rVV10": -0.86, "RPBE": -0.77}, "top": {"HSE06": 0.31, "HISS": 0.33, "LC-ωPBE": 0.37, "r²SCAN": 0.11, "r²SCAN+rVV10": 0.03, "RPBE": 0.4}, "end": {"HSE06": 0.31, "HISS": 0.33, "LC-ωPBE": 0.37, "r²SCAN": 0.11, "r²SCAN+rVV10": 0.03, "RPBE": 0.4}}, "reaction_energy_between_the_separated_parts_eV": {"HSE06": 0.67, "HISS": 0.6, "LC-ωPBE": 0.57, "r²SCAN": 0.78, "r²SCAN+rVV10": 0.74, "RPBE": 0.91}, "agreement_of_the_functionals": {"spread_of_the_barrier": "0.28 eV, or 29% of HSE06's barrier", "all_give_the_reaction_energy_one_sign": true}, "paths": {"HSE06": {"distance_along_it_angstrom": [0.0, 1.28, 3.05, 4.41, 5.35, 6.68, 7.68], "uncorrected_energy_eV": [0.0, 0.04, 0.15, 0.33, 0.39, 0.42, 0.96], "lengths_angstrom": {"Si154–H266": [5.28, 4.68, 3.66, 2.97, 2.45, 2.19, 1.49], "H266–H267": [0.74, 0.74, 0.74, 0.74, 0.75, 0.76, 1.55]}}, "r²SCAN": {"distance_along_it_angstrom": [0.0, 1.4, 2.69, 3.91, 5.5, 6.73, 7.76], "uncorrected_energy_eV": [0.0, 0.05, 0.09, 0.23, 0.38, 0.39, 0.91], "lengths_angstrom": {"Si154–H266": [5.37, 4.74, 4.02, 3.3, 2.41, 2.17, 1.5], "H266–H267": [0.74, 0.74, 0.74, 0.74, 0.75, 0.76, 1.55]}}}, "hydrogen's_vibrations_in_r²SCAN": {"moving_atoms_with_all_others_held": ["H266", "H267"], "harmonic_modes_per_cm": {"start": [140, 164, 201, 228, 267, 4407], "top": ["119i", 285, 642, 738, 804, 1968], "end": ["119i", 285, 642, 738, 804, 1968], "H₂ in the gas": [4437]}, "zero_point_energy_to_add_eV": {"barrier": {"H": -0.06, "D": -0.043}, "top_over_H₂_in_the_gas": {"H": 0.0, "D": 0.0}, "reverse_barrier": {"H": 0.0, "D": 0.0}, "reaction_energy": {"H": -0.06, "D": -0.043}}}, "electrons_in_HSE06": {"gap of 4H-SiC, eV": 3.13, "start": {"iao_charges": {"H266": 0.02, "H267": -0.02, "Si154": 0.78}, "hirshfeld_spins": {"Si154": 0.58}, "localised orbitals over the valence edge of 4H-SiC": [{"eV": 1.05, "spin": "up", "filling": 1.0, "largest_shares": {"Si154": 0.5}}, {"eV": 3.36, "spin": "down", "filling": 0.0, "largest_shares": {"Si154": 0.37}}]}, "top": {"iao_charges": {"H266": -0.1, "H267": 0.0, "Si154": 0.93}, "hirshfeld_spins": {"H267": 0.59}, "localised orbitals over the valence edge of 4H-SiC": [{"eV": 0.03, "spin": "up", "filling": 1.0, "largest_shares": {"H267": 0.42, "H266": 0.13}}, {"eV": 4.11, "spin": "down", "filling": 0.0, "largest_shares": {"H267": 0.21, "H266": 0.04, "Si154": 0.04}}]}, "end": {"iao_charges": {"H266": -0.1, "H267": 0.0, "Si154": 0.93}, "hirshfeld_spins": {"H267": 0.59}, "localised orbitals over the valence edge of 4H-SiC": [{"eV": 0.03, "spin": "up", "filling": 1.0, "largest_shares": {"H267": 0.42, "H266": 0.13}}, {"eV": 4.11, "spin": "down", "filling": 0.0, "largest_shares": {"H267": 0.21, "H266": 0.04, "Si154": 0.04}}]}}, "ends_in_HSE06": {"start": [{"atom": "H266", "bonds_angstrom": {"H267": 0.744}}, {"atom": "H267", "bonds_angstrom": {"H266": 0.744}}, {"atom": "Si154", "bonds_angstrom": {"C147": 1.883, "C148": 1.884, "C156": 1.89}, "bond_angles_degrees": [109.7, 110.1, 110.3]}], "end": [{"atom": "H266", "bonds_angstrom": {"Si154": 1.495}}, {"atom": "H267", "bonds_angstrom": {}}, {"atom": "Si154", "bonds_angstrom": {"H266": 1.495, "C147": 1.878, "C148": 1.88, "C156": 1.888}, "bond_angles_degrees": [108.0, 109.2, 109.5, 109.7, 110.0, 110.4]}]}, "near_atoms_in_HSE06_angstrom": {"start": {"H267": [3.1, 3.59, 1.9], "H266": [2.96, 3.54, 1.17], "O238": [-0.45, 0.38, 2.12], "O254": [1.3, -1.14, -1.5], "Si170": [-1.09, -1.12, 1.87], "O242": [-2.29, -0.9, 0.78], "O236": [0.0, -2.23, 1.49], "Si167": [2.57, -0.54, -0.63], "O246": [2.52, 1.08, -0.78], "O203": [2.58, -0.81, 0.96], "Si154": [-0.49, 1.64, -2.34], "O215": [-1.8, -1.73, -1.74], "Si146": [1.09, -0.84, -3.13], "C148": [1.06, 1.03, -3.21], "O257": [-3.34, 1.07, -0.74], "O211": [-0.88, 3.51, 0.52], "Si157": [2.57, 1.69, -2.3], "C147": [-2.02, 0.92, -3.18], "Si145": [-1.97, -0.96, -3.19], "O247": [2.7, 0.98, 3.02], "C156": [-0.57, 3.53, -2.39], "Si153": [-3.51, 1.57, -2.27], "Si180": [-1.32, 4.21, -0.85], "O225": [2.23, 4.27, -1.1], "O219": [0.4, -4.85, 1.99], "Si142": [0.99, 4.11, -3.26], "Si125": [1.05, 1.62, -4.97], "Si122": [-2.02, 1.58, -4.96], "Si141": [-2.05, 4.13, -3.36], "O218": [2.8, 3.21, 4.83], "O233": [5.97, 4.52, 1.49]}, "top, those over 0.1 Å from the start": {"H267": [0.0, 0.0, 0.0], "H266": [-0.44, 1.17, -0.92]}, "end, those over 0.1 Å from the start": {"H267": [0.0, 0.0, 0.0], "H266": [-0.44, 1.17, -0.92]}}, "run_times": ["r²SCAN relaxation in our DFT code (265 atoms): 40 s on 16 vCPUs (AMD EPYC).", "r²SCAN single point with a search for lower states in our DFT code, 4 runs (264 to 266 atoms): 95 to 476 s each on 16 vCPUs (AMD EPYC, Intel Xeon).", "sketches of the reaction's routes from a model of springs: 5 s on 2 vCPUs (AMD EPYC).", "searches for saddles and their ends with a learned potential, and not DFT (266 atoms): 44 s on one shared H100.", "r²SCAN single point in our DFT code, 4 runs (266 atoms): 48 to 137 s each on 16 vCPUs (AMD EPYC, Intel Xeon).", "r²SCAN relaxation of a reaction's end in our DFT code, 7 runs (264 to 266 atoms): 98 to 354 s each on 16 vCPUs (AMD EPYC, Intel Xeon).", "search of the reaction's routes with the learned potential PET-MAD (266 atoms): 740 s on 16 vCPUs (AMD EPYC).", "r²SCAN elastic band in our DFT code (266 atoms): 948 s on 16 vCPUs (AMD EPYC).", "HSE06 relaxation in our DFT code (265 atoms): 244 s on 16 vCPUs (AMD EPYC).", "HSE06 single point with a search for lower states in our DFT code (265 atoms): 29 s on one H200.", "HSE06 relaxation of a reaction's end in our DFT code, 2 runs (266 atoms): 947 to 6,227 s each on 16 vCPUs (AMD EPYC 9755, Intel Xeon).", "HSE06 relaxation of a reaction's end in our DFT code, 2 runs (264 to 266 atoms): 16 to 19 s each on one H100.", "HSE06 elastic band in our DFT code (266 atoms): 138 s on one H100.", "HSE06 single point with a search for lower states in our DFT code, 3 runs (264 to 266 atoms): 28 to 33 s each on one H100.", "HISS single point with a search for lower states in our DFT code, 4 runs (264 to 266 atoms): 44 to 60 s each on one H100.", "RPBE single point with a search for lower states in our DFT code, 4 runs (264 to 266 atoms): 102 to 174 s each on 16 vCPUs (AMD EPYC, Intel Xeon 6975P-C).", "r²SCAN+rVV10 single point with a search for lower states in our DFT code, 4 runs (264 to 266 atoms): 130 to 272 s each on 16 vCPUs (AMD EPYC, Intel Xeon).", "LC-ωPBE single point with a search for lower states in our DFT code, 4 runs (264 to 266 atoms): 69 to 78 s each on one H100.", "r²SCAN displacements of hydrogen in our DFT code, 2 runs (266 atoms): 360 to 473 s each on 16 vCPUs (AMD EPYC)."]}